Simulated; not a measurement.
{"formula": "NaAu3TiSe4", "space_group": "P-43m", "property": "relaxed structure and formation energy", "method": {"name": "r²SCAN+rVV10", "program": "dft"}, "notes": ["A learned potential took the relaxation's first steps, and DFT finished it. No distortion of lower symmetry was looked for, except any that an order of spins or orbitals brings, so the crystal may be unstable against one.", "The values with spin–orbit coupling rest on a further run, with no atom moved. All the others leave it out.", "The hull is built from a list of measured and predicted phases of these elements, in the same method. Most of those were relaxed by a learned potential and then loosely by DFT, which in a few left the potential's cell as it was.", "In our tests the cohesive energies of 22 transition metals missed by 0.4 eV per atom on average, and a compound carries its elements' errors in proportion.", "The formation energy is relative to bcc Na, fcc Au, ω-Ti (lower in r²SCAN+rVV10 than its usual form) and trigonal Se.", "Our list of phases has no other structure of this formula, so none was compared."], "caution": "Some of these results are doubtful; see the notes after them.", "values": {"formation_energy_eV_per_atom": -0.566, "energy_above_hull_meV_per_atom": 130, "cohesive_energy_eV_per_atom": 3.71, "band_gap_eV": 0.38, "gap_is_direct": false, "least_direct_gap_eV": 0.81, "density_g_per_cm3": 7.1, "volume_Å3_per_atom": 25.4, "magnetic_order": "none", "formation_energy_with_spin_orbit_eV_per_atom": -0.561, "band_gap_with_spin_orbit_eV": 0.32, "least_direct_gap_with_spin_orbit_eV": 0.61, "dimensions_of_bonding": 3, "is_polar": false, "nearest_neighbours_Å": {"Ti–Se": 2.46, "Au–Se": 2.59, "Na–Se": 2.84}, "neighbours": {"Na": "4 Se at 2.84 Å [NaSe₄ tetrahedron]", "Au": "4 Se at 2.59 Å and 2 Ti at 3.06 Å [AuSe₄ tetrahedron, angles 102 to 114°]", "Ti": "4 Se at 2.46 Å and 6 Au at 3.06 Å [TiSe₄ tetrahedron]", "Se": "1 Ti at 2.46 Å, 3 Au at 2.59 Å and 1 Na at 2.84 Å"}, "lowest_mixture_of_other_formulas": [{"formula": "AuSe", "space_group": "C2/m", "share_of_atoms": 0.333, "formation_energy_eV_per_atom": -0.088, "structure_is_from": "the Materials Project"}, {"formula": "Na2TiSe3", "space_group": "C2/m", "share_of_atoms": 0.333, "formation_energy_eV_per_atom": -1.348, "structure_is_by_analogy": true}, {"formula": "TiSe2", "space_group": "P-3m1", "share_of_atoms": 0.167, "formation_energy_eV_per_atom": -1.304, "structure_is_from": "the Materials Project"}, {"formula": "Au", "share_of_atoms": 0.167}], "energy_above_that_mixture_meV_per_atom": 130}, "structure": {"cell": {"a": 6.115}, "sites": [["Na", "1a", 0, 0, 0], ["Au", "3c", 0, 0.5, 0.5], ["Ti", "1b", 0.5, 0.5, 0.5], ["Se", "4e", 0.2679, 0.2679, 0.2679]], "relaxed_in": "r²SCAN+rVV10", "before_relaxation": {"source": "a calculated one from the Open Quantum Materials Database", "space_group": "P-43m", "cell": {"a": 6.206}, "sites": [["Na", "1a", 0, 0, 0], ["Au", "3c", 0, 0.5, 0.5], ["Ti", "1b", 0.5, 0.5, 0.5], ["Se", "4e", 0.2698, 0.2698, 0.2698]]}}, "notes_on_the_results": {"notes": ["With a gap as narrow as this crystal's, r²SCAN+rVV10 can put the wrong valley lowest, as it does in Ge.", "Through its 4 Se, Na shares corners with 12 Au and 4 Ti. Through its 4 Se, Au shares edges with 2 Ti, and corners with 4 Na and 8 Au (Au–Se–Au 113°). Through its 4 Se, Ti shares edges with 6 Au, and corners with 4 Na.", "No moments survive from a start with parallel spins.", "The band gap is indirect, from R to Γ. The least direct gap lies at Γ.", "In r²SCAN+rVV10, a gap as narrow as this crystal's is often half the real one, or less."], "on_the_method": {"known_error": "On compounds with a large volume per atom in our tests, it missed measured formation enthalpies by 0.06 eV per atom and volumes by 1.7% on average. Its competing phases and elements may have used any of our builds. Put on one zero, their energies agreed within 0.13 meV per atom in nine of ten, but about one magnetic run in fifty ended in another state."}}, "run_times": {"relaxation_and_ground_state": ["The learned potential PET-MAD, first guess at the structure, which DFT may not use (9 atoms): 10 s on 4 vCPUs (Intel Xeon).", "r²SCAN+rVV10 single point, 3 runs (9 atoms): from 17 s (54 k-points, spin-polarised) to 25 s (256 k-points) on 4 vCPUs (Intel Xeon), summing to 59 s.", "r²SCAN+rVV10 relaxation (9 atoms, 5×5×5 k-mesh, 4 steps): 19 s on 4 vCPUs (Intel Xeon).", "r²SCAN+rVV10 single point with band energies, 2 runs (9 atoms, 5×5×5 k-mesh): 20 s (bands at 36 k-points) and 23 s (bands at 11 k-points) on 4 vCPUs (Intel Xeon).", "r²SCAN+rVV10+SOC single point with band energies (9 atoms, 54 k-points, bands at 9 k-points): 10 s on 16 vCPUs (Intel Xeon).", "Together these used 11 vCPU-minutes."]}}